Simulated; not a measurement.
{"formula": "Ba4YIr3O12", "space_group": "C2/m", "property": "electric field gradients and quadrupole couplings", "method": {"name": "r²SCAN", "program": "dft", "known_error": "These runs use the DFT code's usual PAW data, as the ground state did."}, "notes": ["The gradients are for atoms at rest. Vzz is the tensor's principal value of largest size. A coupling is the size of eQVzz/h, for the isotope's tabulated quadrupole moment Q (Stone, IAEA, INDC(NDS)-0833, 2021). A site's number counts its element's sites in the structure's order.", "Spin–orbit coupling is left out, which can move the gradients at and beside Ir. In our tests it moved some heavy elements' by next to nothing, and Bi's in Bi₂Se₃ by over half.", "The gradients are those of the magnetic state, whose order, uneven filling of the orbitals or slight distortion can give a site a gradient or an asymmetry that the structure's symmetry forbids. Where it makes a site's atoms differ, the largest is given. An NQR line leaves out the hyperfine field of that order, which would split it.", "The gradient at Ir depends on how its open d shell is filled, which spin–orbit coupling, left out here, can change. In our tests on four salts of Fe with nearly degenerate d orbitals, the splittings were mostly 1.6 to 3 times too large.", "The remaining notes are on the crystal's structure and ground state.", "The magnetic orders were compared without spin–orbit coupling, which is strong on Ir, and can change which is lowest.", "r²SCAN can choose the wrong magnetic order, or give one to a crystal that really has none."], "caution": "Some of these results are doubtful; see the notes after them.", "values": {"sites": {"Ba1": {"Vzz_1e21_V_per_m2": -5.29, "asymmetry": 1.0, "isotope": "137Ba", "quadrupole_coupling_size_MHz": 30.2, "highest_NQR_line_MHz": 17.4}, "Ba2": {"Vzz_1e21_V_per_m2": -3.04, "asymmetry": 0.62, "isotope": "137Ba", "quadrupole_coupling_size_MHz": 17.4, "highest_NQR_line_MHz": 9.22}, "Y": {"Vzz_1e21_V_per_m2": 0.97, "asymmetry": 0.14}, "Ir1": {"Vzz_1e21_V_per_m2": 28.5, "asymmetry": 0.2, "Vzz_axis": "at 50° to its shortest bond (to O)", "isotope": "191Ir", "quadrupole_coupling_size_MHz": 563, "highest_NQR_line_MHz": 283}, "Ir2": {"Vzz_1e21_V_per_m2": -20.2, "asymmetry": 0.6, "Vzz_axis": "at 60° to its shortest bond (to O)", "isotope": "191Ir", "quadrupole_coupling_size_MHz": 398, "highest_NQR_line_MHz": 211}, "O1": {"Vzz_1e21_V_per_m2": 7.07, "asymmetry": 0.48, "isotope": "17O", "quadrupole_coupling_size_MHz": 4.38, "highest_NQR_line_MHz": 1.26}, "O2": {"Vzz_1e21_V_per_m2": -7.37, "asymmetry": 0.2, "isotope": "17O", "quadrupole_coupling_size_MHz": 4.57, "highest_NQR_line_MHz": 1.36}, "O3": {"Vzz_1e21_V_per_m2": 8.32, "asymmetry": 0.26, "isotope": "17O", "quadrupole_coupling_size_MHz": 5.15, "highest_NQR_line_MHz": 1.53}, "O4": {"Vzz_1e21_V_per_m2": -10.0, "asymmetry": 0.1, "isotope": "17O", "quadrupole_coupling_size_MHz": 6.19, "highest_NQR_line_MHz": 1.85}}}, "structure": {"cell": {"a": 10.121, "b": 5.928, "c": 10.431, "beta": 110.66}, "sites": [["Ba", "4i", 0.1278, 0, 0.3859], ["Ba", "4i", 0.2833, 0, 0.8586], ["Y", "2a", 0, 0, 0], ["Ir", "2d", 0, 0.5, 0.5], ["Ir", "4i", 0.4217, 0, 0.2421], ["O", "4i", 0.2286, 0, 0.1189], ["O", "4i", 0.3798, 0, 0.6186], ["O", "8j", 0.0321, 0.2613, 0.8645], ["O", "8j", 0.1153, 0.2608, 0.6315]], "relaxed_in": "r²SCAN", "starting_structure": "a guess, made by putting other elements into another crystal's structure, and relaxing or resizing it with learned potentials"}, "ground_state": {"method": "r²SCAN", "program": "dft", "energy_above_hull_meV_per_atom": 0, "magnetic_order": "antiferromagnetic"}, "notes_on_the_results": {"notes": ["By Löwdin's projections in the DFT code, Ir1's d orbitals hold 7.09 electrons, and dxy + dx²−y² − (dxz + dyz)/2 − dz² is +0.46, with z along the axis of Vzz; Ir2's d orbitals hold 6.93 electrons, and dxy + dx²−y² − (dxz + dyz)/2 − dz² is −0.28, with z along the axis of Vzz. These counts move charge from anions to cations, so they compare only between sites with like neighbours, and to about 0.03 electron. A positive imbalance makes Vzz more positive, but uneven p orbitals, which aren't counted, often outweigh it.", "The gradient at Ir1 and Ir2 is less sure than the known error says.", "Where the asymmetry is near 1, Vzz's sign and axis say little.", "The remaining notes are on the crystal's structure and ground state.", "Without a U, the gap in r²SCAN of a compound with moments on an open d shell can be several times too narrow.", "We don't give the band gap with spin–orbit coupling, which is in doubt."]}, "run_times": {"this_property": ["r²SCAN single point with electric field gradients (20 atoms, 720 k-points, spin-polarised): 3.1 min on 16 vCPUs (Intel Xeon).", "r²SCAN single point with electric field gradients on a coarser k-mesh as a check (20 atoms, 300 k-points, spin-polarised): 2.7 min on 16 vCPUs (Intel Xeon).", "r²SCAN single point (20 atoms, 288 k-points, spin-polarised): 2.5 min on 16 vCPUs (AMD EPYC).", "Together these used 2.2 vCPU-hours."]}}